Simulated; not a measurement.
{"formula": "Pd12Au3Al", "space_group": "P4/mmm", "property": "plasma frequency and Fermi velocity", "method": {"name": "r²SCAN", "program": "The DFT code and BoltzTraP2 26.3.1", "known_error": "In our tests on 28 metals, its plasma frequencies missed the measured ones by 13% in the median and were mostly too high, most of all in the magnets Fe and FeSn, at 1.7 and 2.6 times the measured."}, "notes": ["The sums over the Fermi surface are at 300 K, without spin–orbit coupling. The plasma frequency is Drude's, unscreened. All electrons are taken to have one mean free path λ, which isn't calculated. Correlations that make electrons heavier are left out.", "These are the figures of the magnetic order that is given, and can change much with that order."], "caution": "Some of these results are doubtful; see the notes after them.", "structure": {"cell": {"a": 3.961, "c": 15.576}, "sites": [["Pd", "1a", 0, 0, 0], ["Pd", "1b", 0, 0, 0.5], ["Pd", "2g", 0, 0, 0.2546], ["Pd", "4i", 0, 0.5, 0.1272], ["Pd", "4i", 0, 0.5, 0.3831], ["Au", "1c", 0.5, 0.5, 0], ["Au", "2h", 0.5, 0.5, 0.2546], ["Al", "1d", 0.5, 0.5, 0.5]], "relaxed_in": "r²SCAN", "starting_structure": "a calculated one from the Alexandria database"}, "values": {"plasma_frequency_eV": 5.12, "rms_fermi_velocity_1e5_m_per_s": 3.82, "resistivity_times_mean_free_path_1e-16_ohm_m2": 8.97, "lowest_plasma_frequency_eV": 4.88, "highest_plasma_frequency_eV": 5.23, "resistivity_times_mean_free_path_along_best_axis_1e-16_ohm_m2": 8.76, "resistivity_times_mean_free_path_along_worst_axis_1e-16_ohm_m2": 9.42, "spin_polarisation_of_current_percent": 3}, "ground_state": {"method": "r²SCAN", "program": "dft", "energy_above_hull_meV_per_atom": 10, "magnetic_order": "ferromagnetic", "kind_of_order_is_decided_in_this_method": false}, "notes_on_the_results": {"notes": ["The plasma frequency is 5.23 eV in the ab plane and 4.88 along c, with a root mean square of 5.12.", "The resistivity times λ is 8.76 × 10⁻¹⁶ Ω m² in the ab plane and 9.42 along c, with a harmonic mean of 8.97.", "The mean plasma frequency is 3.68 eV for the majority spin and 3.56 eV for the minority spin, which add in squares. In these sums the two spins have 0.48 and 0.57 states per eV and atom, with root-mean-square velocities of 4.05 and 3.61 × 10⁵ m/s. With one relaxation time, the current's spin polarisation is 3%, in favour of the majority spin.", "A check of the slopes at some points suggests that the interpolation makes the plasma frequency about 5% too low.", "The remaining notes are on the crystal's structure and ground state.", "DFT often gives a metal weak moments that the real one lacks, so this one's may not be real."]}, "run_times": {"this_property": ["r²SCAN single point with band energies, 72 runs (16 atoms, 864 k-points, spin-polarised): from 39 s (bands at 44 k-points) to 3.8 min (bands at 278 k-points) on 16 vCPUs, summing to 1.9 h.", "BoltzTraP2, band interpolation and Boltzmann transport, 5 runs (16 atoms, 33 bands): from 12 s (44 irreducible k-points) to 40 s (1,377 irreducible k-points) on 4 vCPUs (AMD EPYC), summing to 2.0 min.", "BoltzTraP2, band interpolation and Boltzmann transport, 2 runs (16 atoms, 33 bands): 2.0 min (3,750 irreducible k-points) and 16 min (10,008 irreducible k-points) on 32 vCPUs (AMD EPYC).", "Together these used 40 vCPU-hours."]}}